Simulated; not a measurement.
{"formula": "GaAlSe3", "space_group": "Cc", "property": "spin–orbit splittings at the band edges", "method": {"name": "r²SCAN with spin–orbit coupling", "program": "dft", "known_error": "In our tests on 11 semiconductors with no atom heavier than tellurium, r²SCAN's split-off energies were typically 5% under the measured ones (in Carrier and Wei, arXiv:cond-mat/0403409), while its gaps are usually too narrow, and its spin splittings have had only one test against measurement (Sakano et al., arXiv:1205.3005)."}, "notes": ["The bands, and so the gap, were made self-consistent with spin–orbit coupling, with no atom moved.", "Coordinates of k are in the reciprocal axes of the conventional cell.", "The remaining notes are on the crystal's structure and ground state.", "The gap in r²SCAN+rVV10 is typically 20 to 30% too narrow, by our tests."], "values": {"r²SCAN_gap_without_the_coupling_eV": 2.0, "r²SCAN_gap_with_the_coupling_eV": 1.96, "valence_top_at": "near k = (0, 0.04, 0)", "conduction_bottom_at": "near k = (0.35, 1, −0.35)", "valence_spin_splitting_meV": 9, "valence_spin_splitting_coefficient_α_eV_Å": 0.21, "conduction_spin_splitting_meV": 4}, "structure": {"cell": {"a": 6.671, "b": 11.716, "c": 6.65, "beta": 108.49}, "sites": [["Ga", "4a", 0, 0.2474, 0], ["Al", "4a", 0.0306, 0.4149, 0.5039], ["Se", "4a", 0.3705, 0.0779, 0.6206], ["Se", "4a", 0.3886, 0.2572, 0.1124], ["Se", "4a", 0.3965, 0.4163, 0.6419]], "relaxed_in": "r²SCAN+rVV10", "starting_structure": "a calculated one, made by putting other elements into a structure from the Materials Project or the Crystallography Open Database and relaxing it with the learned potential PET-OMat"}, "ground_state": {"method": "r²SCAN+rVV10", "program": "dft", "energy_above_hull_meV_per_atom": 5, "magnetic_order": "none"}, "notes_on_the_results": {"notes": ["Without the coupling, neither edge is a threefold level that lies clear of the other bands, so no split-off energy is given.", "Spins at the valence edge: the band's two branches lie 9.3 meV apart. The edge lies 0.022 Å⁻¹ from Γ, where time reversal makes them meet, and 2.9 meV higher than the band there. Near Γ they part by 2αk, with a linear coefficient α of 0.21 eV Å along [0 1 0], 0.07 roughly along [1 0 3], and next to nothing at right angles to both. The spins keep mostly to one axis, roughly along [3 0 1]. Their component along it makes up 93% of their squared length, with each direction of k weighted by its splitting squared. Rashba's pattern makes up 44% of the spins' squared length, with the same weights.", "Spins at the conduction edge: the band's two branches lie 4.1 meV apart. The edge is a valley away from the k-points at which time reversal makes them meet, so it has no linear coefficient. Of such points the band comes nearest to the edge at Γ, 37 meV higher, near which its branches part by 2αk, with α of 0.14 eV Å along [1 0 1] and next to nothing across it."]}, "run_times": {"this_property": ["r²SCAN single point, 2 runs (10 atoms): 20 s (36 k-points) and 28 s (180 k-points) on 4 vCPUs.", "r²SCAN single point with band energies (10 atoms, 36 k-points, bands at 98 k-points): 14 s on 16 vCPUs (AMD EPYC).", "r²SCAN single point with band energies (10 atoms, 36 k-points, bands at 32 k-points): 23 s on 4 vCPUs (AMD EPYC).", "r²SCAN+SOC single point with band energies (10 atoms, 36 k-points, with a search for the band edges over many further k-points): 49 s on 16 vCPUs (AMD EPYC).", "Together these used 22 vCPU-minutes."]}}